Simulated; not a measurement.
{"formula": "Ge", "space_group": "Fd-3m", "property": "point defect", "of": {"defect": "In on Ge's site", "site": ["Ge", "96g", 0.0674, 0.0674, 0.3704]}, "method": {"name": "r²SCAN supercell at one k-point, searched from several starting structures in PBEsol, corrected for its size, and set against HSE06's band edges", "program": "VASP 6.6.1, with our DFT code for the band edges and the permittivity, and pydefect 0.10.1 for the correction", "known_error": "Twenty-four acceptors' levels were 0.26 eV from measured ones on average, and mostly too deep; formation energies were 0.5 eV off for Schottky and Frenkel pairs, nearly all in halides, and a like calculation of neutral oxygen vacancies was 0.8 eV off."}, "notes": ["Charges from +3 to −1 were calculated, in a supercell of 68 atoms whose images lie 10.8 Å apart. There, at one mean-value k-point, away from Γ, VASP relaxed 16 defect structures with PBEsol, and then, with r²SCAN, the best at each charge that the defect held. A relaxation stops, often at its first step in the second functional, once it is predicted to gain under 4 meV more in the first or 8 meV in the second, and that gain is counted. One that runs out of steps may have up to 50 meV left. The size correction (after Kumagai and Oba) uses a static permittivity of 11.6. Of three sites it is on the one that is lowest at a charge of −1, by 0.25 and 0.40 eV in PBEsol. Its other charges were started only there, and on another site its levels may differ."], "caution": "Some of these results are doubtful; see the notes after them.", "values": {"host_band_gap_eV": 1.42, "stable_charges": [0, -1], "transition_levels": [{"charges": "0/-1", "above_valence_band_eV": 0.61, "below_conduction_band_eV": 0.81}], "formation_energy_with_fermi_level_at_valence_band_top_eV": {"+3": 1.84, "+2": 1.28, "0": 1.19, "-1": 1.8}, "formation_energy_with_fermi_level_in_mid_gap_eV": 1.09, "growth_for_these_energies": {"favours_the_defect": "most", "chemical_potentials_from_elements_at_0_K_eV": {"In": 0.0, "Ge": 0.0}, "in_equilibrium_with": ["the phases into which the crystal would decompose, in its place", "elemental In"]}, "unpaired_electrons": {"0": 1, "-1": 0}, "capture_of_a_carrier": {"charge_before": 0, "captures": "electron", "zero_phonon_line_eV": 0.81, "relaxation_energy_eV": 0.1, "mean_phonon_energy_meV": 22, "huang_rhys_factor": 4.4, "classical_barrier_to_nonradiative_capture_eV": 1.31, "emission_peak_if_radiative_eV": 0.71, "emission_width_at_300_K_eV": 0.17}}, "measured": ["Measured on Ge (diamond, Fd-3m): defect level above the valence band 0.011 eV (for In, acceptor).", "Measured on Ge (diamond, Fd-3m): defect level above the valence band 0.0112 eV (for In, acceptor).", "Measured on Ge (diamond, Fd-3m): defect level above the valence band 0.0112 eV (for In, acceptor, substitutional).", "Measured on Ge (phase not stated): defect level above the valence band 0.0112 eV (for In, 50 to 100 K, acceptor, electrical measurement)."], "structure": {"origin_choice": 2, "cell": {"a": 15.249}, "sites": [["Ge", "8a", 0.125, 0.125, 0.125], ["Ge", "32e", 0.2169, 0.2169, 0.2169], ["Ge", "96g", 0.0674, 0.0674, 0.3704]], "relaxed_in": "r²SCAN", "starting_structure": "a calculated one from the Materials Project"}, "ground_state": {"method": "r²SCAN", "program": "our DFT code", "energy_above_hull_meV_per_atom": 45, "magnetic_order": "none"}, "notes_on_the_results": {"notes": ["Aligned by the mean electrostatic potential, HSE06's valence-band top lies 0.13 eV below r²SCAN's, and its conduction-band bottom 0.21 eV above r²SCAN's, whose gap is 1.07 eV with the supercell's settings. Unless it is said below, a deep level stays put while those edges move, so its depth changes by that edge's shift.", "No positive state was found to be stable in the gap (though the crossing (+2/0) lies only 0.04 eV inside the valence band).", "At a charge of −1, it has 4 Ge at 2.55 to 2.59 Å, where Ge had 4 Ge at 2.45 to 2.48 Å. At a charge of 0, with one unpaired electron and 45% of the atoms' spin on one Ge and one In, it has 4 Ge at 2.57 to 2.69 Å, where Ge had 4 Ge at 2.45 to 2.48 Å.", "These energies put the crystal 45 meV per atom above its competing phases of other formulas, so it is taken as level with them, which narrows the chemical potentials' range or fixes them.", "At a charge of 0 the defect can capture an electron from the conduction-band bottom, which frees 0.81 eV. The atoms then move, by 1.6 amu^½ Å in mass-weighted distance, and give 0.10 eV to phonons, so the emission peaks at 0.71 eV. By the forces that set off that motion, the phonons' mean energy is 22 meV, and so the Huang–Rhys factor is 4.4. That makes the band 0.11 eV wide at half its height in the cold, and 0.17 eV at 300 K. The two states' parabolas cross 1.3 eV up, which is the classical barrier to capture without light. Any error in HSE06's gap passes into these energies. Stiff modes rule the phonons' mean energy, so the Huang–Rhys factor is a lower bound. In our tests in GaN, this method's emission peaks were 0.15 to 0.9 eV too low.", "These further numbers aren't settled. A state at a charge of +1 isn't counted, since a carrier is too loosely held for this method to be trusted on its energy. If it is counted, then by r²SCAN's own states, at +3, +2, +1, 0 and −1, (+1/0) lies 0.08 eV above the valence-band top. A carrier in a wide orbital is counted from its band edge there, and moves with it from r²SCAN to HSE06. The energy of so spread a hole depends on the cell. At its one k-point, the perfect crystal's highest filled level lies 0.16 eV below the valence-band top.", "At a charge of +3 and +2, where it isn't stable, the last carriers may be the band's own, which only so small a cell holds near the defect. Only the nearest neighbours are listed, so longer bonds may be left out.", "The remaining notes are on the crystal's structure and ground state.", "Another structure of this formula, a measured one (COD 9011999) in space group Fd-3m too but with its atoms arranged differently, lies 44 meV per atom below the crystal.", "At its size, the gap in r²SCAN is typically 20 to 40% too narrow, by our tests, and can be under half the real one."]}, "run_times": {"this_property": ["Our DFT code, r²SCAN single point (34 atoms, 16 k-points): 17 s on 4 vCPUs (AMD EPYC).", "Our DFT code, HSE06 single point with band energies (34 atoms, 16 k-points, bands at 1 k-point): 1.9 min on 32 vCPUs (AMD EPYC).", "Our DFT code, r²SCAN single point with band energies (34 atoms, 3×3×3 k-mesh, bands at 4 k-points): 10 s on 16 vCPUs (AMD EPYC).", "Our DFT code, r²SCAN DFPT Γ-point phonons, permittivity and Born charges with their ground state (34 atoms, 3×3×3 k-mesh, 4×4×4 k-mesh for the density and further k-points of its own for the field's response): 4.8 min on 16 vCPUs (AMD EPYC).", "pydefect, finite-size charge corrections, 20 runs: 2 to 3 s each on 4 vCPUs (AMD EPYC), summing to 57 s.", "Its runs, timed or not, include those on the perfect crystal, and any on an element, but not those behind its hull of competing phases."]}}